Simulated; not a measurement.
{"formula": "CuSc2Se4", "space_group": "Fd-3m", "property": "relaxed structure and formation energy", "method": {"name": "r²SCAN", "program": "dft", "known_error": "On compounds other than oxides and halides in our tests, it missed measured formation enthalpies by 0.06 eV per atom and volumes by 1.6% on average. Its competing phases and elements may have used any of our builds. Put on one zero, their energies agreed within 0.13 meV per atom in nine of ten, but about one magnetic run in fifty ended in another state."}, "notes": ["A learned potential took the relaxation's first steps, and DFT finished it. No distortion of lower symmetry was looked for, except any that an order of spins or orbitals brings, so the crystal may be unstable against one.", "The hull is built from a list of measured and predicted phases of these elements, in the same method. Most of those were relaxed by a learned potential and then loosely by DFT, which in a few left the potential's cell as it was.", "In our tests the cohesive energies of 22 transition metals missed by 0.4 eV per atom on average, and a compound carries its elements' errors in proportion.", "The states at the Fermi level are averaged over about 0.1 eV.", "The formation energy is relative to fcc Cu, hcp Sc (ferromagnetic in r²SCAN, unlike the real metal; the moments lower that metal by about 40 meV per Sc atom) and trigonal Se.", "Our list of phases has no other structure of this formula, so none was compared."], "structure": {"origin_choice": 2, "cell": {"a": 10.884}, "sites": [["Cu", "8a", 0.125, 0.125, 0.125], ["Sc", "16d", 0.5, 0.5, 0.5], ["Se", "32e", 0.2526, 0.2526, 0.2526]], "relaxed_in": "r²SCAN", "before_relaxation": {"source": "a calculated one from the Open Quantum Materials Database", "space_group": "Fd-3m", "origin_choice": 2, "cell": {"a": 10.927}, "sites": [["Cu", "8a", 0.125, 0.125, 0.125], ["Sc", "16d", 0.5, 0.5, 0.5], ["Se", "32e", 0.2528, 0.2528, 0.2528]]}}, "values": {"formation_energy_eV_per_atom": -1.414, "energy_above_hull_meV_per_atom": 51, "cohesive_energy_eV_per_atom": 4.57, "band_gap_eV": 0.0, "states_at_fermi_level_per_eV_per_atom": 0.38, "unenhanced_sommerfeld_coefficient_mJ_per_K2_per_mol_of_atoms": 0.9, "density_g_per_cm3": 4.84, "volume_Å3_per_atom": 23.02, "magnetic_order": "none", "dimensions_of_bonding": 3, "is_polar": false, "nearest_neighbours_Å": {"Cu–Se": 2.41, "Sc–Se": 2.69}, "neighbours": {"Cu": "4 Se at 2.41 Å [CuSe₄ tetrahedron]", "Sc": "6 Se at 2.69 Å [ScSe₆ octahedron]", "Se": "1 Cu at 2.41 Å and 3 Sc at 2.69 Å"}, "shortest_distances_of_other_pairs_Å": {"Sc–Sc": 3.85}, "lowest_mixture_of_other_formulas": [{"formula": "Sc2Se3", "space_group": "Fddd", "share_of_atoms": 0.714, "formation_energy_eV_per_atom": -1.97, "structure_is_from": "the Materials Project"}, {"formula": "CuSe", "space_group": "P-3m1", "share_of_atoms": 0.286, "formation_energy_eV_per_atom": -0.203, "structure_is_from": "our own calculations"}], "energy_above_that_mixture_meV_per_atom": 51}, "notes_on_the_results": {"notes": ["Through its 4 Se, Cu shares corners with 12 Sc. Through its 6 Se, Sc shares edges with 6 Sc, and corners with 6 Cu.", "The relaxed crystal is itself among the listed phases, one from OQMD.", "No lower state came from starting with parallel or opposed spins."]}, "run_times": {"relaxation_and_ground_state": ["The learned potential PET-MAD, first guess at the structure, which DFT may not use (14 atoms): 15 s on 4 vCPUs (AMD EPYC).", "r²SCAN single point, 8 runs (14 atoms): from 5 s (5×5×5 k-mesh, light settings) to 21 s (5×5×5 k-mesh, spin-polarised, light settings) on 4 vCPUs, summing to 88 s.", "r²SCAN single point (28 atoms, 64 k-points, spin-polarised, light settings): 21 s on 16 vCPUs (AMD EPYC).", "r²SCAN relaxation (14 atoms, 5×5×5 k-mesh, 5 steps): 26 s on 4 vCPUs (Intel Xeon Platinum 8259CL).", "r²SCAN single point with band energies (14 atoms, 5×5×5 k-mesh, bands at 47 k-points): 40 s on 4 vCPUs (Intel Xeon Platinum 8124M).", "Together these used 17 vCPU-minutes."]}}